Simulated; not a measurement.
{"formula": "TaMoCo6", "space_group": "Pmm2", "property": "magnetic ground state among collinear orders", "method": {"name": "r²SCAN", "program": "dft", "known_error": "On metals of V to Ni other than oxides and halides in our tests, it told rightly whether a magnet has a net moment or is an antiferromagnet in 82 of 96, made strong magnets' net moments 14% too large on average, and gave moments to 13 of 22 that have no magnetic order. Its competing phases and elements may have used any of our builds. Put on one zero, their energies agreed within 0.13 meV per atom in nine of ten, but about one magnetic run in fifty ended in another state."}, "notes": ["The moments are spins alone, and a site's is that within a sphere whose radius is about 0.4 of its atom's shortest bond.", "A label such as Co1 counts that element's sites, in the structure's order.", "The values with spin–orbit coupling rest on a further run, with no atom moved and the spins started along c. All the others leave it out.", "r²SCAN puts the magnetic metals Cr, Fe and Co too low in energy beside many of their compounds, so one that has been made can seem unstable, most of all where that element is among its competing phases.", "Plain r²SCAN's moments in the antiferromagnetic metals that we tested were about right where the measured ones are large, but 1 to 2 μB too high where those are about 2 μB or less. Plain r²SCAN also gives moments, small or large, to many metals that have no magnetic order."], "caution": "Some of these results are doubtful; see the notes after them.", "values": {"magnetic_order": "antiferromagnetic", "kind_of_order_is_decided_in_this_method": true, "net_moment_μB_per_formula_unit": 0.0, "site_moments_μB": {"Ta": [0.08, -0.08], "Mo": [0.14, -0.14], "Co1": [1.39, -1.39], "Co2": [1.43, -1.43], "Co3": [1.66, -1.66], "Co4": [1.64, -1.64]}, "with_spin_orbit": {"sizes_of_spin_moments_μB": {"Co": {"from": 1.38, "to": 1.65}}}, "without_it_on_the_same_k_points": {"sizes_of_spin_moments_μB": {"Co": {"from": 1.39, "to": 1.65}}}, "list_of_orders": [{"order": "the ground state's order (spins opposed in none of the Co3–Co3 pairs at 2.41 Å, none of the Co2–Co4 pairs at 2.44 Å, none of the Co1–Co3 pairs at 2.47 Å, none of the Co3–Co4 pairs at 2.50 Å and all of the Co1–Co3 pairs at 2.67 Å)", "energy_meV_per_magnetic_atom": -18.6}, {"order": "parallel spins", "energy_meV_per_magnetic_atom": 0}, {"order": "spins opposed in none of the Co3–Co3 pairs at 2.41 Å, none of the Co2–Co4 pairs at 2.44 Å, none of the Co1–Co3 pairs at 2.47 Å, half of the Co3–Co4 pairs at 2.50 Å and none of the Co1–Co3 pairs at 2.67 Å", "energy_meV_per_magnetic_atom": 31}, {"order": "spins opposed in all of the Co3–Co3 pairs at 2.41 Å, half of the Co2–Co4 pairs at 2.44 Å, half of the Co1–Co3 pairs at 2.47 Å, all of the Co3–Co4 pairs at 2.50 Å and half of the Co1–Co3 pairs at 2.67 Å (0.8 to 1.3 μB on Co)", "energy_meV_per_magnetic_atom": 47}]}, "structure": {"cell": {"a": 4.169, "b": 5.056, "c": 4.591}, "sites": [["Ta", "1a", 0, 0, 0], ["Mo", "1d", 0.5, 0.5, 0.2578], ["Co", "1b", 0, 0.5, 0.9489], ["Co", "1c", 0.5, 0, 0.3212], ["Co", "2g", 0, 0.2639, 0.4797], ["Co", "2h", 0.5, 0.2446, 0.7803]], "relaxed_in": "r²SCAN", "starting_structure": "a calculated one from the Open Quantum Materials Database"}, "ground_state": {"method": "r²SCAN", "program": "dft", "energy_above_hull_meV_per_atom": 86}, "notes_on_the_results": {"notes": ["By their coarse meshes of k-points, the list's energies can be several meV off.", "Another structure of this formula, one from the Materials Project in space group P-6m2, lies 13 meV per atom below the crystal.", "Spins are parallel out to 2.67 Å, and opposed in all of the Co1–Co3 pairs at 2.71 Å and in all of the Co2–Co4 pairs at 2.77 Å.", "This is the lowest state found from 35 collinear starts. The list's distances and energies, per Co, are from rougher runs with fewer k-points, on the structure relaxed from parallel spins. With the two compared states relaxed and with the full k-points, this state lies 32 meV per Co below parallel spins. The list leaves out further states, from +40 up."]}}